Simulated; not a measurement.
{"formula": "WCr4Ru", "space_group": "F-43m", "property": "Mössbauer parameters", "of": {"nucleus": "99Ru"}, "method": {"name": "r²SCAN", "program": "dft", "known_error": "In our tests its isomer shifts missed 11 measured ones by 0.06 mm/s on average, of a range of 1.9."}, "notes": ["The parameters are for atoms at rest. Velocities are for the γ ray of 89.4 keV.", "The isomer shift is against Ru metal, from the density at the nucleus by a straight line that is fitted to the measured shifts of 11 sites. Four of those are complex ions, which we calculated in salts of our own choice.", "The values leave out spin–orbit coupling.", "The remaining notes are on the crystal's structure and ground state.", "r²SCAN puts the magnetic metals Cr, Fe and Co too low in energy beside many of their compounds, so one that has been made can seem unstable, most of all where that element is among its competing phases."], "structure": {"cell": {"a": 6.695}, "sites": [["W", "4a", 0, 0, 0], ["Cr", "16e", 0.6267, 0.6267, 0.6267], ["Ru", "4c", 0.25, 0.25, 0.25]], "relaxed_in": "r²SCAN", "starting_structure": "a calculated one from the Alexandria database"}, "values": {"sites": {"Ru": {"isomer_shift_mm_per_s": -0.06, "quadrupole_coupling_mm_per_s": 0}}}, "ground_state": {"method": "r²SCAN", "program": "dft", "energy_above_hull_meV_per_atom": 287, "magnetic_order": "none"}, "notes_on_the_results": {"notes": ["By Löwdin's projections, Ru's d orbitals hold 7.22 electrons. These counts move charge from anions to cations, so they compare only between sites with like neighbours, and to about 0.03 electron."]}, "run_times": {"this_property": ["r²SCAN single point with electric field gradients, 2 runs (6 atoms): 22 s (17×17×17 k-mesh) and 24 s (14×14×14 k-mesh) on 4 vCPUs (Intel Xeon).", "r²SCAN single point (6 atoms, 11×11×11 k-mesh): 17 s on 4 vCPUs (Intel Xeon).", "Together these used 4.2 vCPU-minutes."]}}